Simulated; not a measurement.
{"formula": "RaCoTeO6", "space_group": "C2", "property": "electric field gradients and quadrupole couplings", "method": {"name": "r²SCAN+U (U = 2.3 eV on Co)", "program": "dft", "known_error": "In our tests on 74 crystals, none a known magnet or with a U, 83 quadrupole couplings lay typically 10% from the measured ones, but small ones can be far off, and in four salts with nearly degenerate d orbitals Fe's Mössbauer splittings were mostly 1.6 to 3 times too large."}, "notes": ["The gradients are for atoms at rest. Vzz is the tensor's principal value of largest size. A coupling is the size of eQVzz/h, for the isotope's tabulated quadrupole moment Q (Stone, IAEA, INDC(NDS)-0833, 2021). A site's number counts its element's sites in the structure's order.", "Spin–orbit coupling is left out, which can move the gradients at and beside Te. In our tests it moved some heavy elements' by next to nothing, and Bi's in Bi₂Se₃ by over half.", "We haven't compared a gradient at Ra with measurement, so the known error doesn't cover it.", "The gradients are those of the magnetic state, whose order, uneven filling of the orbitals or slight distortion can give a site a gradient or an asymmetry that the structure's symmetry forbids. Where it makes a site's atoms differ, the largest is given. An NQR line leaves out the hyperfine field of that order, which would split it.", "The remaining notes are on the crystal's structure and ground state.", "The crystal's structure is within 0.1 Å of space group P312.", "Nearly all the compounds of Ra from which the hull is built are copies of like elements' compounds, so a missing competing phase is likelier than usual.", "In our tests on oxides, the gap in r²SCAN with a U missed measured ones by 0.5 eV on average, and was about as often too wide as too narrow.", "r²SCAN+U can choose the wrong magnetic order, or give one to a crystal that really has none.", "With a U, an order of the d orbitals can distort a crystal far more than it really does."], "caution": "Some of these results are doubtful; see the notes after them.", "structure": {"cell": {"a": 5.101, "b": 8.762, "c": 6.015, "beta": 90.54}, "sites": [["Ra", "2a", 0, 0, 0], ["Co", "2b", 0, 0.6701, 0.5], ["Te", "2b", 0, 0.3329, 0.5], ["O", "4c", 0.1097, 0.5032, 0.6806], ["O", "4c", 0.1888, 0.8024, 0.6799], ["O", "4c", 0.1976, 0.1918, 0.681]], "relaxed_in": "r²SCAN+U (U = 2.3 eV on Co)", "starting_structure": "a guess, made by putting other elements into another crystal's structure, with its cell estimated from like compounds, by learned potentials and a fit to DFT's volumes"}, "values": {"sites": {"Ra": {"Vzz_1e21_V_per_m2": -41.1, "asymmetry": 0.04}, "Co": {"Vzz_1e21_V_per_m2": -13.2, "asymmetry": 0.54, "Vzz_axis": "at 79° to its shortest bond (to O)", "isotope": "59Co", "quadrupole_coupling_size_MHz": 134, "highest_NQR_line_MHz": 27.9}, "Te": {"Vzz_1e21_V_per_m2": 5.05, "asymmetry": 0.17}, "O1": {"Vzz_1e21_V_per_m2": -10.9, "asymmetry": 0.8, "isotope": "17O", "quadrupole_coupling_size_MHz": 6.76, "highest_NQR_line_MHz": 1.85}, "O2": {"Vzz_1e21_V_per_m2": -9.16, "asymmetry": 0.93, "isotope": "17O", "quadrupole_coupling_size_MHz": 5.67, "highest_NQR_line_MHz": 1.52}, "O3": {"Vzz_1e21_V_per_m2": -10.7, "asymmetry": 0.8, "isotope": "17O", "quadrupole_coupling_size_MHz": 6.63, "highest_NQR_line_MHz": 1.81}}}, "ground_state": {"method": "r²SCAN+U", "program": "dft", "energy_above_hull_meV_per_atom": 4, "magnetic_order": "antiferromagnetic"}, "notes_on_the_results": {"notes": ["By Löwdin's projections, Co's d orbitals hold 7.06 electrons, and dxy + dx²−y² − (dxz + dyz)/2 − dz² is −0.46, with z along the axis of Vzz. These counts move charge from anions to cations, so they compare only between sites with like neighbours, and to about 0.03 electron. A positive imbalance makes Vzz more positive, but uneven p orbitals, which aren't counted, often outweigh it.", "Where the asymmetry is near 1, Vzz's sign and axis say little.", "The remaining notes are on the crystal's structure and ground state.", "The crystal's relaxation began in space group P312 with 9 atoms in the primitive cell, and didn't keep that symmetry.", "The electrons with a U may settle in several states, and this is the lowest that a search found in this cell."]}, "run_times": {"this_property": ["r²SCAN+U single point with electric field gradients (18 atoms, 180 k-points, spin-polarised): 48 s on 16 vCPUs (AMD EPYC).", "r²SCAN+U single point (18 atoms, 180 k-points, spin-polarised): 78 s on 16 vCPUs (AMD EPYC).", "Together these used 34 vCPU-minutes."]}}